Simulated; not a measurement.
{"formula": "Ba2Cu2Cd2S5", "space_group": "C2/m", "property": "point defect", "of": {"defect": "Cu vacancy"}, "method": {"name": "DD-RSH-CAM supercell at one k-point, with the atoms held where r²SCAN left them after a search in PBEsol, and corrected for its size", "program": "VASP 6.6.1, with our DFT code for the band gap and the permittivities, our DFT code for the step to the valence-band top, and pydefect 0.10.1 for the correction", "known_error": "This sort of defect wasn't checked systematically, but donors' levels deeper than 0.1 eV were 0.4 eV from measured ones on average, and anion vacancies' 0.2 eV. Any check of this hybrid's levels against measurement, here or in the notes, used r²SCAN's step from the supercell's highest filled level to the valence-band top. None was repeated with the hybrid's own step, which is used here. That step is calculated in our DFT code, and is taken to be the same in VASP."}, "notes": ["Charges from +1 to −1 were calculated, in a supercell of 55 atoms whose images lie 10.1 Å apart. There, at one mean-value k-point, away from Γ, VASP relaxed eight defect structures with PBEsol, and then, with r²SCAN, the best at each charge that the defect held. A relaxation stops, often at its first step in the second functional, once it is predicted to gain under 4 meV more in the first or 8 meV in the second, and that gain is counted. One that runs out of steps may have up to 50 meV left. The size correction (after Kumagai and Oba) uses a static permittivity of 11.6 to 19.9 by axis.", "The remaining notes are on the crystal's structure and ground state.", "r²SCAN puts Cu's and Ag's filled d levels too high, so such a compound's gap is typically 0.6 to 1.1 eV too narrow, and can close."], "caution": "Some of these results are doubtful; see the notes after them.", "structure": {"cell": {"a": 14.717, "b": 4.102, "c": 9.204, "beta": 113.58}, "sites": [["Ba", "4i", 0.3298, 0, 0.8038], ["Cu", "4i", 0.3759, 0, 0.4533], ["Cd", "4i", 0.0503, 0, 0.7572], ["S", "2a", 0, 0, 0], ["S", "4i", 0.1285, 0, 0.4409], ["S", "4i", 0.3369, 0, 0.1852]], "relaxed_in": "r²SCAN", "starting_structure": "a calculated one from the Open Quantum Materials Database"}, "values": {"host_band_gap_eV": 2.76, "stable_charges": [0, -1], "further_charges_may_be_stable": true, "transition_levels": [{"charges": "0/-1", "above_valence_band_eV": 0.84, "below_conduction_band_eV": 1.93}]}, "ground_state": {"method": "r²SCAN", "program": "our DFT code", "energy_above_hull_meV_per_atom": 9, "magnetic_order": "none"}, "notes_on_the_results": {"notes": ["VASP then ran DD-RSH-CAM on three of the defect's structures and on the perfect cell, with the atoms held. Those are the states that were stable in r²SCAN or might become so, and the hybrid hasn't tested any other charge. The valence-band top is the perfect cell's highest level, moved by DD-RSH-CAM's own step from its k-point to the true top, and the gap of 2.8 eV is DD-RSH-CAM's by our DFT code. The step from the perfect cell's highest filled level to the valence-band top is 0.33 eV, by two DD-RSH-CAM runs in our DFT code on r²SCAN's structures: the perfect supercell at its one k-point, and the crystal's own cell on a k-mesh. Having only one k-point shifts that level, usually downwards through the exact exchange, and counting the step from it cancels that error. DD-RSH-CAM's share of exact exchange falls from 100% at short range to 16% at long range, which is the inverse of the crystal's electronic permittivity, and is half way between at 0.4 Å. In our tests DD-RSH-CAM gives Cu₂O its measured gap, but makes those of CuCl, CuBr and CuI 0.5 to 0.8 eV too wide.", "As the Fermi level rises through the gap, the defect's charge goes from 0 to −1. (0/−1) lies 0.84 eV above the valence-band top and 1.93 eV below the conduction-band bottom. No positive state was found to be stable in the gap (but no starting structure put a second hole into the first one's distortion).", "Counting from the valence-band top, the study from r²SCAN's energies, in HSE06's gap of 2.2 eV, has (0/−1) at 0.21 eV. That puts (0/−1) 1.98 eV below HSE06's conduction-band bottom. That study's energy at a charge of 0 isn't plain r²SCAN's, whose self-interaction tends to spread a carrier. The trapped hole's energy is taken from its orbital, as calculated in the same structure without that carrier.", "At a charge of −1, its 3 nearest S (at first 2.29 Å away) move about 0.15 Å outwards. At a charge of 0, with one unpaired electron and 84% of the atoms' spin on one Cu, its 3 nearest S (at first 2.29 Å away) move about 0.15 Å outwards.", "At a charge of +1, DD-RSH-CAM leaves a force of 1.1 eV/Å, net of any in the perfect cell, on an atom of a localised state that misses being stable by 0.31 eV, so that state might gain up to some tenths of an eV by relaxing."]}, "run_times": {"this_property": ["Our DFT code, r²SCAN DFPT permittivity and Born charges with their ground state (11 atoms, 108 k-points, further k-points of its own for the field's response): 46 s on 16 vCPUs (AMD EPYC).", "Our DFT code, RPA@r²SCAN dielectric matrix at one q-point with its ground state (11 atoms, 3 k-points, 1,062 empty bands, 150 eV screening cutoff): 28 s on 16 vCPUs (Intel Xeon).", "Our DFT code, DD-RSH-CAM single point (11 atoms, 60 k-points): 1.9 min on 16 vCPUs (Intel Xeon).", "Our DFT code, DD-RSH-CAM's screened stand-in single point with band energies (11 atoms, 60 k-points, bands at 5 k-points): 4.4 min on 16 vCPUs (Intel Xeon).", "Our DFT code, r²SCAN single point (11 atoms, 36 k-points): 12 s on 4 vCPUs (Intel Xeon).", "Our DFT code, HSE06 single point with band energies (11 atoms, 60 k-points, bands at 5 k-points): 3.1 min on 16 vCPUs (Intel Xeon).", "Our DFT code, r²SCAN single point with band energies (11 atoms, 108 k-points, bands at 4 k-points): 21 s on 4 vCPUs (Intel Xeon).", "Our DFT code, r²SCAN DFPT Γ-point phonons, permittivity and Born charges with their ground state (11 atoms, 108 k-points, further k-points of its own for the field's response): 80 s on 16 vCPUs (AMD EPYC).", "pydefect, finite-size charge corrections, 18 runs: 2 to 5 s each on 4 vCPUs, summing to 48 s.", "Our DFT code, DD-RSH-CAM single point of the perfect supercell for the step to the valence-band top (55 atoms, 1 k-point): 61 s on 16 vCPUs (Intel Xeon).", "Our DFT code, DD-RSH-CAM single point with band edges for the step to the valence-band top (11 atoms, 84 k-points): 62 s on 16 vCPUs (Intel Xeon).", "Its runs, timed or not, include those on the perfect crystal, and the semilocal search for the defect's structures."]}}